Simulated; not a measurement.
{"material": "amorphous SiO₂/largely crystalline HfO₂ with an oxide layer of 75% V and 25% Ta", "family": "dipole layers between amorphous silica and largely crystalline hafnia", "design": {"dopant": "Ta", "codopant": "V", "share": 75}, "added_cations_1e14_per_cm2": {"Ta": 1.81, "V": 5.44}, "method": "Learned potentials made this structure. NEP89 quenched the two films, and PET-MAD relaxed them, and then, with every mass set to 25 u, melted the middle of the stack at 5000 K, held it at 3200 K for 4.5 ps, cooled it to 1400 K in 9 ps and then to 100 K, and relaxed it. r²SCAN at 500 eV (PAW, Γ point, dipole correction) then relaxed it for up to 12 steps, towards 0.12 eV/Å. Atoms tagged 0 stayed where the potentials put them, and those tagged 2 moved as one body. The undoped stacks' and crystalline oxides' values were calculated beforehand in the DFT code, with the same PAW files. A threshold shift is the vacuum step of a blank, which is the same stack with a layer of HfO₂, less this stack's.", "check_against_measurements": "This method missed its check: for six elements, differences between mean shifts were 0.32 V off, where 0.25 was allowed and predicting no change gives 0.44. That supports a large change's direction, and not its size. The other quantities are unchecked. No measured shift was compared for V.", "limits": "There is no silicon channel, gate metal or fixed charge, and the layer was put at the interface by hand. The potentials have no explicit long-range electrostatics. PET-MAD's energies favour large dipoles more than r²SCAN's do, so it probably exaggerates differences between layers. The slab's free faces can set its gap. The melt's height is fixed by an assumed volume for each oxide, which the added thickness mostly repeats.", "note": "This is one small glass. Its step scatters from glass to glass by 0.6 to 1.2 V, depending on the layer, so only the mean of many is a prediction. A state's shares are as the DFT code divides it among the atoms, and another division would give other shares.", "zero_of_the_shifts": "The blank only adds HfO₂ to HfO₂, which should shift nothing, yet its vacuum step lies 0.26 ± 0.05 V from that of the stack with no layer, for an unknown cause. So the zero of these shifts is unsure by about that much, and those from the blank were mostly more negative than the measured ones.", "threshold_shift_of_all_cells_V": {"mean": -0.383, "standard_error": 0.068, "cells": 124, "mean_from_the_stack_with_no_layer": -0.123}, "r2SCAN": {"vacuum_step_hafnia_less_silica_eV": -1.621, "slab_gap_eV": 2.398, "highest_filled_state_shares": {"O": 0.94, "Si": 0.0, "Hf": 0.06, "Ta": 0.0, "V": 0.0}, "lowest_empty_state_shares": {"O": 0.27, "Si": 0.0, "Hf": 0.03, "Ta": 0.01, "V": 0.68}, "threshold_shift_V": 0.013, "largest_force_left_eV_per_angstrom": 0.046, "dopants": {"Ta": {"effective_coordination_number": 6.53, "oxygen_bond_angstrom": 2.043, "share_of_its_oxygens_on_Si": 0.0, "share_of_its_oxygens_on_Hf": 0.93}, "V": {"effective_coordination_number": 3.8, "oxygen_bond_angstrom": 1.706, "share_of_its_oxygens_on_Si": 0.05, "share_of_its_oxygens_on_Hf": 0.67}}, "Si_O_Si_bridges": 47, "oxygens_on_one_Si": 2, "O_O_bonds": 0}, "structure_from_the_learned_potentials": {"cell_angstrom": [10.5, 10.5, 30.0], "elements": "O O O Si O Si O Si O O O Si Si O Si O Si O O Si O O O Si Si O O O Si Si O Si O Si O Si O Si O Si O O Si O Si O O O O Si O O O O O O O O O O Si O Si O Si O O O O O Si O Hf Hf O Hf O O O O O O Hf O Hf Hf O Hf O Hf O O O O O Hf Hf Hf O O Hf O Hf O O O O Hf Hf O O O Hf O O O Hf O O Hf O O O Hf O O O O O O Hf O Hf O O O Hf O O Hf O O Hf O O O Ta V O V O V O O O V O O O O O O O O V O V O O Ta O O", "tags": "1110100110100011111010010000001110010101011001001011010100111100100011102221121221221211112211121112121211212121221211222122212121112122121212211111111111111111111111111111", "positions_angstrom": [[2.387, 5.788, 9.954], [4.034, 1.878, 11.998], [4.419, 0.347, 9.881], [3.048, 6.274, 8.574], [5.45, 6.379, 10.557], [3.704, 4.766, 6.108], [3.866, 1.414, 7.619], [4.471, 0.385, 11.505], [0.65, 9.144, 12.226], [5.513, 8.206, 5.494], [6.861, 5.199, 12.281], [8.765, 9.824, 6.427], [5.03, 0.634, 8.436], [2.208, 0.648, 5.67], [2.169, 8.93, 11.611], [6.011, 10.4, 11.827], [5.652, 7.355, 9.201], [8.392, 8.941, 11.678], [8.576, 1.593, 9.911], [8.962, 6.721, 6.618], [3.361, 4.659, 12.054], [8.94, 5.704, 7.897], [10.147, 10.12, 5.582], [2.309, 5.837, 11.557], [7.987, 1.631, 8.413], [7.657, 6.452, 5.647], [0.04, 3.918, 9.055], [5.44, 9.821, 7.544], [5.764, 9.775, 5.937], [8.961, 4.293, 8.694], [3.383, 9.865, 12.164], [6.793, 9.007, 11.443], [1.017, 1.367, 9.254], [3.611, 1.467, 6.019], [2.461, 5.691, 5.506], [5.751, 6.388, 12.242], [8.666, 0.412, 7.616], [9.08, 2.004, 11.395], [1.766, 6.825, 7.752], [0.953, 10.246, 9.219], [6.324, 6.992, 7.691], [7.91, 4.429, 9.939], [3.848, 3.317, 11.236], [6.371, 1.542, 8.486], [6.106, 6.777, 6.086], [9.429, 0.671, 12.23], [8.414, 3.063, 7.764], [5.112, 5.533, 5.683], [2.06, 9.384, 10.049], [1.471, 6.856, 6.143], [6.444, 8.617, 9.876], [10.068, 9.811, 9.944], [4.819, 0.511, 5.342], [1.185, 3.603, 14.391], [8.879, 8.308, 7.023], [5.42, 3.567, 10.741], [3.632, 4.993, 7.729], [3.628, 3.132, 5.696], [2.627, 7.396, 11.919], [0.027, 2.762, 11.298], [9.782, 9.739, 11.541], [6.268, 7.894, 12.471], [1.202, 9.896, 6.089], [1.726, 8.403, 5.609], [6.958, 3.999, 11.204], [1.096, 9.805, 7.693], [4.09, 7.516, 8.772], [7.354, 10.024, 5.61], [7.836, 2.855, 11.996], [2.54, 3.132, 10.225], [0.946, 2.841, 9.94], [10.402, 6.494, 5.876], [4.2, 9.398, 24.224], [9.456, 9.393, 24.236], [5.346, 0.644, 24.658], [3.022, 9.537, 20.449], [2.048, 4.118, 20.982], [0.42, 2.392, 22.839], [1.747, 5.862, 19.202], [5.672, 5.896, 22.839], [5.342, 4.147, 24.653], [1.774, 7.742, 20.94], [4.196, 5.894, 24.223], [8.202, 2.393, 22.653], [1.625, 0.919, 18.232], [1.538, 0.644, 23.121], [7.265, 4.066, 20.548], [9.086, 5.221, 16.819], [9.047, 8.67, 18.594], [8.435, 5.844, 20.518], [0.423, 9.394, 22.841], [8.198, 5.896, 22.652], [9.585, 7.617, 20.735], [5.396, 3.355, 17.153], [5.11, 2.795, 19.644], [1.532, 7.643, 23.117], [5.704, 0.79, 19.44], [3.279, 2.235, 20.57], [9.813, 5.738, 18.79], [2.906, 0.649, 24.597], [0.504, 7.635, 19.26], [0.1, 7.639, 24.651], [3.142, 6.103, 20.633], [5.342, 7.645, 24.655], [7.196, 6.137, 18.967], [1.882, 0.782, 20.988], [8.161, 0.645, 24.614], [4.62, 5.967, 15.554], [4.197, 2.394, 24.226], [2.228, 2.88, 18.908], [2.945, 5.891, 22.634], [3.683, 7.708, 15.844], [1.534, 4.142, 23.119], [2.951, 9.405, 22.636], [10.352, 2.33, 18.968], [5.678, 9.397, 22.844], [8.75, 2.151, 20.441], [8.361, 10.124, 16.424], [2.903, 4.146, 24.592], [9.454, 2.39, 24.236], [0.417, 5.892, 22.836], [9.859, 4.079, 20.732], [8.157, 7.645, 24.609], [6.788, 4.145, 23.135], [0.099, 4.141, 24.654], [4.476, 0.493, 21.024], [2.95, 2.392, 22.635], [7.032, 7.504, 21.016], [2.903, 7.646, 24.587], [9.519, 0.363, 20.606], [8.264, 9.314, 20.554], [4.827, 6.187, 13.573], [9.452, 5.891, 24.235], [5.269, 3.139, 14.518], [8.156, 4.144, 24.609], [8.206, 9.402, 22.653], [5.646, 7.486, 19.221], [0.104, 0.642, 24.656], [1.269, 7.616, 17.292], [6.792, 0.646, 23.138], [0.835, 5.463, 12.184], [5.676, 2.395, 22.845], [6.787, 7.646, 23.136], [6.479, 9.389, 19.429], [7.767, 4.091, 17.694], [3.72, 8.446, 18.485], [0.699, 4.098, 19.349], [0.417, 5.164, 13.919], [5.138, 5.898, 17.646], [7.423, 0.997, 16.986], [7.677, 1.537, 18.643], [1.766, 3.654, 16.021], [5.866, 0.531, 17.204], [3.467, 0.66, 18.911], [1.233, 6.24, 14.738], [2.701, 8.481, 17.038], [4.289, 7.831, 20.75], [3.179, 4.601, 15.976], [6.599, 5.176, 15.51], [7.608, 2.153, 15.733], [1.276, 9.564, 19.155], [1.91, 2.066, 16.464], [6.57, 8.136, 17.232], [4.874, 5.423, 20.013], [6.309, 3.476, 15.665], [2.214, 10.074, 16.719], [8.169, 8.481, 17.114], [9.422, 4.964, 14.79], [0.484, 4.285, 17.122], [6.037, 4.417, 18.714], [7.086, 0.824, 20.993], [8.903, 7.178, 16.336]]}, "structure_after_r2SCAN": {"cell_angstrom": [10.5, 10.5, 30.0], "elements": "O O O Si O Si O Si O O O Si Si O Si O Si O O Si O O O Si Si O O O Si Si O Si O Si O Si O Si O Si O O Si O Si O O O O Si O O O O O O O O O O Si O Si O Si O O O O O Si O Hf Hf O Hf O O O O O O Hf O Hf Hf O Hf O Hf O O O O O Hf Hf Hf O O Hf O Hf O O O O Hf Hf O O O Hf O O O Hf O O Hf O O O Hf O O O O O O Hf O Hf O O O Hf O O Hf O O Hf O O O Ta V O V O V O O O V O O O O O O O O V O V O O Ta O O", "tags": "1110100110100011111010010000001110010101011001001011010100111100100011102221121221221211112211121112121211212121221211222122212121112122121212211111111111111111111111111111", "positions_angstrom": [[2.417, 5.767, 9.938], [4.035, 1.877, 11.998], [4.425, 0.353, 9.884], [3.048, 6.274, 8.574], [5.517, 6.365, 10.484], [3.704, 4.766, 6.108], [3.866, 1.414, 7.619], [4.486, 0.391, 11.506], [0.676, 9.15, 12.225], [5.513, 8.206, 5.494], [7.012, 5.25, 12.193], [8.765, 9.824, 6.427], [5.03, 0.634, 8.436], [2.208, 0.648, 5.67], [2.192, 8.939, 11.605], [6.032, 10.419, 11.818], [5.66, 7.376, 9.168], [8.414, 8.955, 11.64], [8.572, 1.578, 9.914], [8.962, 6.721, 6.618], [3.338, 4.65, 12.056], [8.94, 5.704, 7.897], [10.147, 10.12, 5.582], [2.345, 5.851, 11.525], [7.987, 1.631, 8.413], [7.657, 6.452, 5.647], [0.04, 3.918, 9.055], [5.44, 9.821, 7.544], [5.764, 9.775, 5.937], [8.961, 4.293, 8.694], [3.409, 9.863, 12.168], [6.818, 9.038, 11.408], [1.039, 1.375, 9.251], [3.611, 1.467, 6.019], [2.461, 5.691, 5.506], [5.865, 6.392, 12.128], [8.666, 0.412, 7.616], [9.091, 1.996, 11.388], [1.766, 6.825, 7.752], [0.978, 10.255, 9.214], [6.324, 6.992, 7.691], [7.913, 4.394, 9.922], [3.852, 3.317, 11.245], [6.371, 1.542, 8.486], [6.106, 6.777, 6.086], [9.453, 0.669, 12.226], [8.414, 3.063, 7.764], [5.112, 5.533, 5.683], [2.084, 9.395, 10.046], [1.471, 6.856, 6.143], [6.438, 8.646, 9.852], [10.097, 9.824, 9.941], [4.819, 0.511, 5.342], [1.455, 3.473, 14.051], [8.879, 8.308, 7.023], [5.432, 3.59, 10.785], [3.632, 4.993, 7.729], [3.628, 3.132, 5.696], [2.648, 7.403, 11.897], [0.031, 2.764, 11.291], [9.811, 9.744, 11.533], [6.309, 7.906, 12.419], [1.202, 9.896, 6.089], [1.726, 8.403, 5.609], [6.989, 3.983, 11.199], [1.096, 9.805, 7.693], [4.09, 7.516, 8.772], [7.354, 10.024, 5.61], [7.854, 2.842, 12.006], [2.549, 3.131, 10.228], [0.956, 2.849, 9.934], [10.402, 6.494, 5.876], [4.838, 9.396, 23.808], [10.095, 9.392, 23.82], [5.985, 0.643, 24.242], [3.651, 9.524, 20.036], [2.654, 4.116, 20.583], [1.059, 2.391, 22.424], [2.344, 5.839, 18.786], [6.311, 5.895, 22.423], [5.981, 4.146, 24.237], [2.392, 7.725, 20.528], [4.834, 5.893, 23.808], [8.841, 2.392, 22.237], [2.196, 0.933, 17.888], [2.176, 0.643, 22.706], [7.856, 4.088, 20.187], [9.532, 5.249, 16.572], [9.635, 8.7, 18.163], [9.026, 5.856, 20.118], [1.062, 9.393, 22.425], [8.836, 5.895, 22.237], [10.184, 7.64, 20.336], [5.877, 3.426, 16.786], [5.748, 2.774, 19.254], [2.171, 7.642, 22.702], [6.305, 0.765, 18.993], [3.902, 2.228, 20.163], [10.394, 5.767, 18.454], [3.545, 0.648, 24.181], [1.102, 7.628, 18.869], [0.738, 7.638, 24.235], [3.745, 6.088, 20.219], [5.981, 7.644, 24.239], [7.806, 6.125, 18.519], [2.502, 0.788, 20.559], [8.799, 0.644, 24.199], [4.974, 5.93, 15.356], [4.836, 2.393, 23.81], [2.837, 2.89, 18.519], [3.584, 5.89, 22.219], [4.209, 7.772, 15.537], [2.172, 4.141, 22.703], [3.59, 9.404, 22.22], [10.973, 2.29, 18.609], [6.316, 9.396, 22.429], [9.357, 2.124, 20.028], [8.882, 10.12, 15.919], [3.541, 4.145, 24.176], [10.093, 2.389, 23.82], [1.056, 5.89, 22.42], [10.456, 4.073, 20.338], [8.796, 7.644, 24.194], [7.426, 4.144, 22.719], [0.738, 4.14, 24.238], [5.1, 0.474, 20.6], [3.588, 2.391, 22.219], [7.648, 7.493, 20.593], [3.542, 7.645, 24.171], [10.144, 0.357, 20.226], [8.876, 9.33, 20.131], [4.912, 6.103, 13.392], [10.09, 5.89, 23.819], [5.651, 3.191, 14.18], [8.795, 4.143, 24.193], [8.845, 9.401, 22.238], [6.255, 7.499, 18.836], [0.742, 0.64, 24.24], [1.834, 7.631, 16.919], [7.43, 0.645, 22.723], [0.827, 5.486, 12.03], [6.315, 2.394, 22.43], [7.426, 7.644, 22.72], [7.08, 9.389, 19.041], [8.282, 4.011, 17.378], [4.334, 8.504, 18.128], [1.3, 4.09, 18.973], [0.563, 4.996, 13.72], [5.602, 5.934, 17.393], [7.967, 1.0, 16.518], [8.312, 1.452, 18.188], [2.121, 3.622, 15.649], [6.407, 0.55, 16.792], [4.076, 0.688, 18.509], [1.382, 6.022, 14.622], [3.242, 8.557, 16.714], [4.901, 7.811, 20.358], [3.532, 4.561, 15.684], [6.952, 5.242, 15.194], [8.069, 2.2, 15.309], [1.903, 9.541, 18.746], [2.304, 2.052, 16.114], [7.162, 8.146, 16.869], [5.503, 5.39, 19.733], [6.754, 3.521, 15.272], [2.767, 10.128, 16.33], [8.751, 8.504, 16.676], [9.596, 4.726, 14.579], [0.911, 4.238, 16.818], [6.581, 4.409, 18.373], [7.706, 0.824, 20.567], [9.454, 7.172, 15.913]]}, "run_times": ["melt and quench of 2 cells with the learned potential PET-MAD, 64 runs (172 atoms): 4,335 to 5,712 s each on 4 vCPUs (AMD EPYC).", "r²SCAN relaxation, 128 runs (172 atoms): 114 to 1,247 s each on 16 vCPUs (AMD EPYC, Intel Xeon).", "HSE06 single point, 4 runs (172 atoms): 740 to 2,369 s each on 16 vCPUs (AMD EPYC, Intel Xeon)."]}